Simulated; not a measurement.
{"formula": "Cs2SnP2", "space_group": "Ibam", "property": "spin–orbit splittings at the band edges", "method": {"name": "r²SCAN with spin–orbit coupling", "program": "dft", "known_error": "In our tests on 11 semiconductors with no atom heavier than tellurium, r²SCAN's split-off energies were typically 5% under the measured ones (in Carrier and Wei, arXiv:cond-mat/0403409), while its gaps are usually too narrow, and its spin splittings have had only one test against measurement (Sakano et al., arXiv:1205.3005)."}, "notes": ["The bands, and so the gap, were made self-consistent with spin–orbit coupling, with no atom moved.", "The crystal has an inversion, which with time reversal keeps every level twofold, so no band's spins are split.", "Coordinates of k are in the reciprocal axes of the conventional cell.", "The remaining notes are on the crystal's structure and ground state.", "The gap in r²SCAN+rVV10 is typically 20 to 30% too narrow, by our tests."], "values": {"r²SCAN_gap_without_the_coupling_eV": 1.61, "r²SCAN_gap_with_the_coupling_eV": 1.61, "valence_top_at": "zone-boundary point k = (0, 1, 0)", "conduction_bottom_at": "near k = (0.24, 0, 0.41)", "valence_spin_splitting_meV": 0, "valence_spin_splitting_coefficient_α_eV_Å": 0, "conduction_spin_splitting_meV": 0, "conduction_spin_splitting_coefficient_α_eV_Å": 0}, "structure": {"cell": {"a": 7.574, "b": 14.368, "c": 6.735}, "sites": [["Cs", "8j", 0.1559, 0.351, 0], ["Sn", "4a", 0, 0, 0.25], ["P", "8j", 0.1734, 0.096, 0]], "relaxed_in": "r²SCAN+rVV10", "starting_structure": "a calculated one, made by putting other elements into a structure from the Materials Project or the Crystallography Open Database and relaxing it with the learned potential PET-OMat"}, "ground_state": {"method": "r²SCAN+rVV10", "program": "dft", "energy_above_hull_meV_per_atom": 9, "magnetic_order": "none"}, "notes_on_the_results": {"notes": ["Without the coupling, neither edge is a threefold level that lies clear of the other bands, so no split-off energy is given."]}, "run_times": {"this_property": ["r²SCAN single point, 2 runs (10 atoms): 8 s (32 k-points) and 17 s (120 k-points) on 4 vCPUs (Intel Xeon).", "r²SCAN single point with band energies (10 atoms, 32 k-points, bands at 61 k-points): 7 s on 16 vCPUs (AMD EPYC).", "r²SCAN single point with band energies, 2 runs (10 atoms, 32 k-points): 12 s (bands at 15 k-points) and 15 s (bands at 30 k-points) on 4 vCPUs (Intel Xeon).", "r²SCAN+SOC single point with band energies (10 atoms, 32 k-points, with a search for the band edges over many further k-points): 83 s on 16 vCPUs (Intel Xeon).", "Together these used 27 vCPU-minutes."]}}